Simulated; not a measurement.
{"formula": "Sc3ZrRu2", "space_group": "P4/mmm", "property": "relaxed structure and formation energy", "method": {"name": "r²SCAN", "program": "dft", "known_error": "On alloys and other crystals with few anions or none in our tests, it missed measured formation enthalpies by 0.05 eV per atom and volumes by 1.5% on average. Its competing phases and elements may have used any of our builds. Put on one zero, their energies agreed within 0.13 meV per atom in nine of ten, but about one magnetic run in fifty ended in another state."}, "notes": ["A learned potential took the relaxation's first steps, and DFT finished it. No distortion of lower symmetry was looked for, except any that an order of spins or orbitals brings, so the crystal may be unstable against one.", "The hull is built from a list of measured and predicted phases of these elements, in the same method. Most of those were relaxed by a learned potential and then loosely by DFT, which in a few left the potential's cell as it was.", "In our tests the cohesive energies of 22 transition metals missed by 0.4 eV per atom on average, and a compound carries its elements' errors in proportion.", "The states at the Fermi level are averaged over about 0.1 eV.", "A label such as Sc1 counts that element's sites, in the structure's order.", "The formation energy is relative to hcp Sc (ferromagnetic in r²SCAN, unlike the real metal; the moments lower that metal by about 40 meV per Sc atom), ω-Zr (lower in r²SCAN than its usual form) and hcp Ru.", "Our list of phases has no other structure of this formula, so none was compared."], "values": {"formation_energy_eV_per_atom": -0.408, "energy_above_hull_meV_per_atom": 96, "cohesive_energy_eV_per_atom": 5.47, "band_gap_eV": 0.0, "states_at_fermi_level_per_eV_per_atom": 0.8, "unenhanced_sommerfeld_coefficient_mJ_per_K2_per_mol_of_atoms": 1.9, "density_g_per_cm3": 6.27, "volume_Å3_per_atom": 18.9, "magnetic_order": "none", "dimensions_of_bonding": 3, "is_polar": false, "nearest_neighbours_Å": {"Sc–Ru": 2.71, "Zr–Zr": 3.22}, "neighbours": {"Sc1": "8 Ru at 2.80 Å and 6 Sc (2 at 3.10 and 4 at 3.22 Å)", "Sc2": "4 Ru at 2.71 Å, 5 Sc (1 at 3.10 and 4 at 3.22 Å) and 4 Zr at 3.29 Å", "Zr": "4 Zr at 3.22 Å and 8 Sc at 3.29 Å [cuboctahedron]", "Ru": "8 Sc (4 at 2.71 and 4 at 2.80 Å) and 5 Ru (4 at 3.22 and 1 at 3.27 Å)"}, "shortest_distances_of_other_pairs_Å": {"Zr–Ru": 3.85}, "lowest_mixture_of_other_formulas": [{"formula": "Sc2Ru", "space_group": "I4/mmm", "share_of_atoms": 0.71, "formation_energy_eV_per_atom": -0.506, "structure_is_from": "OQMD"}, {"formula": "ScZr5Ru6", "space_group": "Cmmm", "share_of_atoms": 0.194, "formation_energy_eV_per_atom": -0.735, "structure_is_from": "Alexandria"}, {"formula": "ScZr8", "space_group": "P6/mmm", "share_of_atoms": 0.097, "formation_energy_eV_per_atom": -0.02, "structure_is_by_analogy": true}], "energy_above_that_mixture_meV_per_atom": 96}, "structure": {"cell": {"a": 3.216, "c": 10.963}, "sites": [["Sc", "1a", 0, 0, 0], ["Sc", "2g", 0, 0, 0.283], ["Zr", "1d", 0.5, 0.5, 0.5], ["Ru", "2h", 0.5, 0.5, 0.1492]], "relaxed_in": "r²SCAN", "before_relaxation": {"source": "a calculated one from the Alexandria database", "space_group": "P4/mmm", "cell": {"a": 3.231, "c": 10.889}, "sites": [["Sc", "1a", 0, 0, 0], ["Sc", "2g", 0, 0, 0.2865], ["Zr", "1d", 0.5, 0.5, 0.5], ["Ru", "2h", 0.5, 0.5, 0.151]]}}, "notes_on_the_results": {"notes": ["Weak moments appear on a coarse mesh of k-points, but not on the finest."]}, "run_times": {"relaxation_and_ground_state": ["The learned potential PET-MAD, first guess at the structure, which DFT may not use (6 atoms): 11 s on 4 vCPUs (AMD EPYC).", "r²SCAN single point, 11 runs: from 7 s (6 atoms, 100 k-points, spin-polarised) to 43 s (6 atoms, 726 k-points, spin-polarised) on 4 vCPUs (AMD EPYC), summing to 3.8 min.", "r²SCAN relaxation, 2 runs (6 atoms, 324 k-points, spin-polarised, 4 steps): 10 to 11 s each on 16 vCPUs (AMD EPYC).", "r²SCAN single point with band energies (6 atoms, 392 k-points, bands at 196 k-points): 13 s on 4 vCPUs (AMD EPYC).", "Together these used 22 vCPU-minutes."]}}